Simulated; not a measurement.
{"formula": "ScPtSi2", "space_group": "Cmcm", "property": "electric field gradients and quadrupole couplings", "method": {"name": "r²SCAN", "program": "dft", "known_error": "These runs use's own PAW data, which differ from the ground state's."}, "notes": ["The gradients are for atoms at rest. Vzz is the tensor's principal value of largest size. A coupling is the size of eQVzz/h, for the isotope's tabulated quadrupole moment Q (Stone, IAEA, INDC(NDS)-0833, 2021). A site's number counts its element's sites in the structure's order.", "Spin–orbit coupling is left out, which can move the gradients at and beside Pt. In our tests it moved some heavy elements' by next to nothing, and Bi's in Bi₂Se₃ by over half.", "We haven't compared a gradient at Pt with measurement, so the known error doesn't cover it."], "caution": "Some of these results are doubtful; see the notes after them.", "structure": {"cell": {"a": 3.827, "b": 17.853, "c": 3.883}, "sites": [["Sc", "4c", 0, 0.0887, 0.25], ["Pt", "4c", 0, 0.3324, 0.25], ["Si", "4c", 0, 0.4635, 0.25], ["Si", "4c", 0, 0.7494, 0.25]], "relaxed_in": "r²SCAN", "starting_structure": "a calculated one from the Alexandria database"}, "values": {"sites": {"Sc": {"Vzz_1e21_V_per_m2": 2.01, "asymmetry": 0.06, "isotope": "45Sc", "quadrupole_coupling_size_MHz": 10.7, "highest_NQR_line_MHz": 2.29}, "Pt": {"Vzz_1e21_V_per_m2": -15.0, "asymmetry": 0.06, "Vzz_axis": "along b (towards a neighbouring Si)"}, "Si1": {"Vzz_1e21_V_per_m2": -2.15, "asymmetry": 0.85}, "Si2": {"Vzz_1e21_V_per_m2": -2.52, "asymmetry": 0.04}}}, "ground_state": {"method": "r²SCAN", "program": "dft", "energy_above_hull_meV_per_atom": 50, "magnetic_order": "none"}, "notes_on_the_results": {"notes": ["By Löwdin's projections in the DFT code, Pt's d orbitals hold 8.97 electrons, and dxy + dx²−y² − (dxz + dyz)/2 − dz² is +0.03, with z along the axis of Vzz. These counts move charge from anions to cations, so they compare only between sites with like neighbours, and to about 0.03 electron. A positive imbalance makes Vzz more positive, but uneven p orbitals, which aren't counted, often outweigh it.", "The gradient at Pt is what is left of large parts that cancel.", "At Sc, Si1 and Si2, a coarser mesh of k-points may change the gradient by up to a quarter, or by 0.04 × 10²¹ V/m² where it is small.", "Where the asymmetry is near 1, Vzz's sign and axis say little."]}, "run_times": {"this_property": ["r²SCAN single point with electric field gradients (8 atoms, 3,000 k-points): 3.3 min on 4 vCPUs (Intel Xeon).", "r²SCAN single point with electric field gradients on a coarser k-mesh as a check (8 atoms, 1,512 k-points): 65 s on 4 vCPUs (Intel Xeon).", "r²SCAN single point (8 atoms, 720 k-points): 14 s on 4 vCPUs (AMD EPYC).", "Together these used 18 vCPU-minutes."]}}